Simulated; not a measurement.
{"series": "The ions of MoMe₄₋ₙFₙ, in the gas", "what_changes": "the number of Me ligands that F replaces, n", "about": "These values are gathered from the members' own records, and the series may have further members that aren't given here. A pair of members is compared in the methods that have both. The methods disagree on it if two put it in opposite orders, each by more than any stated margin, and it's otherwise too close to tell if one is within that margin. Signs are counted likewise. A percentage is null where the mean size is within the margin. Agreement between methods doesn't show that they're right.", "quantities": [{"quantity": "the vertical ionisation energy, in eV", "methods_and_checks": ["Single points in PySCF, in a triple-zeta basis with diffuse functions (quadruple zeta for CCSD(T)), on ωB97X-D3(BJ) structures, with a shared spin–orbit shift and, unless the value is vertical, zero-point energy. A member may never have been made. The check that follows covers only the members that are marked as within it. On 24 measured vertical ionisation energies of transition metals' compounds (d⁰ and d¹⁰ halides and oxides, metallocenes and two carbonyls), ωB97M-V is off by a mean of 0.22 eV (2.3%), which passes the limit of 5% that was set beforehand, as do its trends."], "members": [{"member": "MoMeF3", "ωB97M-V": 9.21, "PBE0-D3(BJ)": 9.16, "r²SCAN-D4": 8.85, "B2GP-PLYP-D3(BJ)": 9.1, "CCSD(T)": 9.16}, {"member": "MoF4", "note": "CCSD(T) is unsure, since its triples move it by 0.65 eV for this value.", "ωB97M-V": 10.12, "PBE0-D3(BJ)": 10.06, "r²SCAN-D4": 9.62, "B2GP-PLYP-D3(BJ)": 9.91, "CCSD(T)": 10.01}], "agreement": {"margin": 0.05, "all methods": {"on_each_member's_sign": {"agree": 2, "disagree": 0}, "on_each_pair's_order": {"agree": 1, "disagree": 0}}, "PBE0-D3(BJ) against ωB97M-V": {"on_each_member's_sign": {"agree": 2, "disagree": 0}, "on_each_pair's_order": {"agree": 1, "disagree": 0}, "mean_difference": -0.055, "mean_absolute_difference_as_percent_of_the_mean_size": 0.6, "mean_absolute_difference_in_changes_between_members_as_percent_of_their_mean_size": 1.1}, "r²SCAN-D4 against ωB97M-V": {"on_each_member's_sign": {"agree": 2, "disagree": 0}, "on_each_pair's_order": {"agree": 1, "disagree": 0}, "mean_difference": -0.43, "mean_absolute_difference_as_percent_of_the_mean_size": 4.4, "mean_absolute_difference_in_changes_between_members_as_percent_of_their_mean_size": 15.4}, "B2GP-PLYP-D3(BJ) against ωB97M-V": {"on_each_member's_sign": {"agree": 2, "disagree": 0}, "on_each_pair's_order": {"agree": 1, "disagree": 0}, "mean_difference": -0.16, "mean_absolute_difference_as_percent_of_the_mean_size": 1.7, "mean_absolute_difference_in_changes_between_members_as_percent_of_their_mean_size": 11.0}, "CCSD(T) against ωB97M-V": {"on_each_member's_sign": {"agree": 2, "disagree": 0}, "on_each_pair's_order": {"agree": 1, "disagree": 0}, "mean_difference": -0.08, "mean_absolute_difference_as_percent_of_the_mean_size": 0.8, "mean_absolute_difference_in_changes_between_members_as_percent_of_their_mean_size": 6.6}}}, {"quantity": "the adiabatic ionisation energy, in eV", "methods_and_checks": ["Single points in PySCF, in a triple-zeta basis with diffuse functions (quadruple zeta for CCSD(T)), on ωB97X-D3(BJ) structures, with a shared spin–orbit shift and, unless the value is vertical, zero-point energy. A member may never have been made. Each ion has the lowest form that any start reached. Other isomers weren't searched for, and may lie lower. The check that follows covers only the members that are marked as within it. On 23 measured adiabatic ionisation energies of transition metals' compounds (small oxides, carbonyls, Cp compounds and three monofluorides), ωB97M-V is off by a mean of 0.22 eV (2.9%), which passes the limit of 5% that was set beforehand, as do its trends."], "members": [{"member": "MoMeF3", "ωB97M-V": 8.81, "PBE0-D3(BJ)": 8.73, "r²SCAN-D4": 8.52, "B2GP-PLYP-D3(BJ)": 8.74, "CCSD(T)": 8.81}, {"member": "MoF4", "ωB97M-V": 9.56, "PBE0-D3(BJ)": 9.48, "r²SCAN-D4": 9.19, "B2GP-PLYP-D3(BJ)": 9.46, "CCSD(T)": 9.53}], "agreement": {"margin": 0.05, "all methods": {"on_each_member's_sign": {"agree": 2, "disagree": 0}, "on_each_pair's_order": {"agree": 1, "disagree": 0}}, "PBE0-D3(BJ) against ωB97M-V": {"on_each_member's_sign": {"agree": 2, "disagree": 0}, "on_each_pair's_order": {"agree": 1, "disagree": 0}, "mean_difference": -0.08, "mean_absolute_difference_as_percent_of_the_mean_size": 0.9, "mean_absolute_difference_in_changes_between_members_as_percent_of_their_mean_size": 0.0}, "r²SCAN-D4 against ωB97M-V": {"on_each_member's_sign": {"agree": 2, "disagree": 0}, "on_each_pair's_order": {"agree": 1, "disagree": 0}, "mean_difference": -0.33, "mean_absolute_difference_as_percent_of_the_mean_size": 3.6, "mean_absolute_difference_in_changes_between_members_as_percent_of_their_mean_size": 10.7}, "B2GP-PLYP-D3(BJ) against ωB97M-V": {"on_each_member's_sign": {"agree": 2, "disagree": 0}, "on_each_pair's_order": {"agree": 1, "disagree": 0}, "mean_difference": -0.085, "mean_absolute_difference_as_percent_of_the_mean_size": 0.9, "mean_absolute_difference_in_changes_between_members_as_percent_of_their_mean_size": 4.0}, "CCSD(T) against ωB97M-V": {"on_each_member's_sign": {"agree": 2, "disagree": 0}, "on_each_pair's_order": {"agree": 1, "disagree": 0}, "mean_difference": -0.015, "mean_absolute_difference_as_percent_of_the_mean_size": 0.2, "mean_absolute_difference_in_changes_between_members_as_percent_of_their_mean_size": 4.0}}}, {"quantity": "the adiabatic electron affinity, in eV", "methods_and_checks": ["Single points in PySCF, in a triple-zeta basis with diffuse functions (quadruple zeta for CCSD(T)), on ωB97X-D3(BJ) structures, with a shared spin–orbit shift and, unless the value is vertical, zero-point energy. A member may never have been made. Each ion has the lowest form that any start reached. Other isomers weren't searched for, and may lie lower. The check that follows covers only the members that are marked as within it. On 36 measured adiabatic electron affinities of transition metals' compounds (mostly oxides and carbonyls, with only two halides), ωB97M-V is off by a mean of 0.20 eV (9.8%), which passes the limit of 12% that was set beforehand, as do its trends."], "members": [{"member": "MoMeF3", "ωB97M-V": 1.35, "PBE0-D3(BJ)": 1.24, "r²SCAN-D4": 1.15, "B2GP-PLYP-D3(BJ)": 1.29, "CCSD(T)": 1.38}, {"member": "MoF4", "ωB97M-V": 2.45, "PBE0-D3(BJ)": 2.32, "r²SCAN-D4": 2.22, "B2GP-PLYP-D3(BJ)": 2.4, "CCSD(T)": 2.54}], "agreement": {"margin": 0.05, "all methods": {"on_each_member's_sign": {"agree": 2, "disagree": 0}, "on_each_pair's_order": {"agree": 1, "disagree": 0}}, "PBE0-D3(BJ) against ωB97M-V": {"on_each_member's_sign": {"agree": 2, "disagree": 0}, "on_each_pair's_order": {"agree": 1, "disagree": 0}, "mean_difference": -0.12, "mean_absolute_difference_as_percent_of_the_mean_size": 6.3, "mean_absolute_difference_in_changes_between_members_as_percent_of_their_mean_size": 1.8}, "r²SCAN-D4 against ωB97M-V": {"on_each_member's_sign": {"agree": 2, "disagree": 0}, "on_each_pair's_order": {"agree": 1, "disagree": 0}, "mean_difference": -0.215, "mean_absolute_difference_as_percent_of_the_mean_size": 11.3, "mean_absolute_difference_in_changes_between_members_as_percent_of_their_mean_size": 2.7}, "B2GP-PLYP-D3(BJ) against ωB97M-V": {"on_each_member's_sign": {"agree": 2, "disagree": 0}, "on_each_pair's_order": {"agree": 1, "disagree": 0}, "mean_difference": -0.055, "mean_absolute_difference_as_percent_of_the_mean_size": 2.9, "mean_absolute_difference_in_changes_between_members_as_percent_of_their_mean_size": 0.9}, "CCSD(T) against ωB97M-V": {"on_each_member's_sign": {"agree": 2, "disagree": 0}, "on_each_pair's_order": {"agree": 1, "disagree": 0}, "mean_difference": 0.06, "mean_absolute_difference_as_percent_of_the_mean_size": 3.2, "mean_absolute_difference_in_changes_between_members_as_percent_of_their_mean_size": 5.5}}}, {"quantity": "the peak of the total cross section for ionisation by electrons, in Å²", "methods_and_checks": ["The binary-encounter-Bethe (BEB) model, on PySCF's Hartree–Fock orbitals with its threshold moved to DFT's ionisation energy, or on G₀W₀'s levels from ωB97X-D3(BJ). Both have core potentials beyond Ne. On 1 measured peak cross section of a transition metal's compound, BEB on Hartree–Fock's levels is off by 0.30 Å² (2.0%), but that is too few to judge."], "members": [{"member": "MoMeF3", "BEB on Hartree–Fock's levels": 9.65, "BEB on G₀W₀'s levels": 11.4}, {"member": "MoF4", "BEB on Hartree–Fock's levels": 7.47, "BEB on G₀W₀'s levels": 9.13}], "agreement": {"BEB on G₀W₀'s levels against BEB on Hartree–Fock's levels": {"on_each_member's_sign": {"agree": 2, "disagree": 0}, "on_each_pair's_order": {"agree": 1, "disagree": 0}, "mean_difference": 1.71, "mean_absolute_difference_as_percent_of_the_mean_size": 19.9, "mean_absolute_difference_in_changes_between_members_as_percent_of_their_mean_size": 4.1}}}, {"quantity": "the mean static electronic polarisability, in Å³", "methods_and_checks": ["ωB97M-V without its VV10 term, in PySCF, with all electrons in x2c-TZVPPall and diffuse functions. The polarisability is the electronic part alone, from the dipole in small static fields. The check that follows covers only the members that are marked as within it. On 16 measured polarisabilities (of hydrides, halides, three metallocenes and OsO4), ωB97M-V is off by a mean of 0.31 Å³ (3.6%), which passes the limit of 6% that was set beforehand, as do its trends."], "members": [{"member": "MoMeF3", "ωB97M-V": 7.79}, {"member": "MoF4", "ωB97M-V": 5.59}]}]}